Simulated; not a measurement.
{"formula": "Ti7Rh", "space_group": "Immm", "property": "relaxed structure and formation energy", "method": {"name": "r²SCAN", "program": "dft", "known_error": "On alloys and other crystals with few anions or none in our tests, it missed measured formation enthalpies by 0.05 eV per atom and volumes by 1.5% on average. Its competing phases and elements may have used one too. Put on one zero, their energies agreed within 0.13 meV per atom in nine of ten, but about one magnetic run in fifty ended in another state."}, "notes": ["A learned potential took the relaxation's first steps, and DFT finished it. No distortion of lower symmetry was looked for, except any that an order of spins or orbitals brings, so the crystal may be unstable against one.", "The hull is built from a list of measured and predicted phases of these elements, in the same method. Most of those were relaxed by a learned potential and then loosely by DFT, which in a few left the potential's cell as it was.", "In our tests the cohesive energies of 22 transition metals missed by 0.4 eV per atom on average, and a compound carries its elements' errors in proportion.", "The states at the Fermi level are averaged over about 0.1 eV.", "A label such as Ti1 counts that element's sites, in the structure's order.", "The formation energy is relative to ω-Ti (lower in r²SCAN than its usual form) and fcc Rh.", "Our list of phases has no other structure of this formula, so none was compared."], "caution": "Some of these results are doubtful; see the notes after them.", "structure": {"cell": {"a": 3.091, "b": 4.525, "c": 18.902}, "sites": [["Ti", "2a", 0, 0, 0], ["Ti", "4i", 0, 0, 0.2644], ["Ti", "4j", 0.5, 0, 0.1312], ["Ti", "4j", 0.5, 0, 0.3894], ["Rh", "2c", 0.5, 0.5, 0]], "relaxed_in": "r²SCAN", "before_relaxation": {"source": "a calculated one from the Alexandria database", "space_group": "Immm", "cell": {"a": 3.095, "b": 4.535, "c": 18.886}, "sites": [["Ti", "2a", 0, 0, 0], ["Ti", "4i", 0, 0, 0.2636], ["Ti", "4j", 0.5, 0, 0.1307], ["Ti", "4j", 0.5, 0, 0.3882], ["Rh", "2c", 0.5, 0.5, 0]]}}, "values": {"formation_energy_eV_per_atom": -0.202, "energy_above_hull_meV_per_atom": 48, "cohesive_energy_eV_per_atom": 4.98, "band_gap_eV": 0.0, "states_at_fermi_level_per_eV_per_atom": 1.07, "unenhanced_sommerfeld_coefficient_mJ_per_K2_per_mol_of_atoms": 2.51, "density_g_per_cm3": 5.5, "volume_Å3_per_atom": 16.52, "magnetic_order": "antiferromagnetic", "kind_of_order_is_decided_in_this_method": true, "net_moment_μB_per_formula_unit": 0.0, "dimensions_of_bonding": 3, "is_polar": false, "nearest_neighbours_Å": {"Ti–Rh": 2.6, "Ti–Ti": 2.77}, "neighbours": {"Ti1": "4 Rh at 2.74 Å and 10 Ti (4 at 2.92, 4 at 3.08 and 2 at 3.09 Å)", "Ti2": "12 Ti at 2.79 to 3.09 Å [anticuboctahedron]", "Ti3": "12 Ti at 2.77 to 3.09 Å", "Ti4": "2 Rh at 2.60 Å and 10 Ti at 2.77 to 3.09 Å [distorted anticuboctahedron]", "Rh": "8 Ti (4 at 2.60 and 4 at 2.74 Å) and 2 Rh at 3.09 Å"}, "lowest_mixture_of_other_formulas": [{"formula": "Ti", "share_of_atoms": 0.625}, {"formula": "Ti2Rh", "space_group": "I4/mmm", "share_of_atoms": 0.375, "formation_energy_eV_per_atom": -0.667, "structure_is_from": "the Materials Project"}], "energy_above_that_mixture_meV_per_atom": 48}, "notes_on_the_results": {"notes": ["The relaxed crystal is itself among the listed phases, one from Alexandria.", "Only some starts reach its moments, and DFT often gives such a metal moments that the real one lacks, so this one's may not be real."]}, "run_times": {"relaxation_and_ground_state": ["The learned potential PET-MAD, first guess at the structure, which DFT may not use (8 atoms): 9 s on 4 vCPUs (AMD EPYC).", "r²SCAN single point, 20 runs (8 atoms): from 9 s (336 k-points, light settings) to 43 s (336 k-points, spin-polarised, light settings) on 4 vCPUs (AMD EPYC), summing to 8.2 min.", "r²SCAN single point, 4 runs (16 atoms, spin-polarised): from 21 s (168 k-points, light settings) to 2.9 min (400 k-points) on 16 vCPUs, summing to 4.1 min.", "r²SCAN relaxation, 4 runs: from 8 s (8 atoms, 336 k-points, 6 steps) to 2.0 min (16 atoms, 400 k-points, spin-polarised, 6 steps) on 16 vCPUs (AMD EPYC), summing to 2.6 min.", "r²SCAN single point with band energies (16 atoms, 400 k-points, bands at 293 k-points, spin-polarised): 72 s on 16 vCPUs (AMD EPYC).", "Together these used 2.7 vCPU-hours."]}}